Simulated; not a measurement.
{"step": "AlH(CH3)2* → AlH(CH3)* + CH3*", "covered_by": "Cl*, 6 in the cell, or 5.6 a nm²", "face": "RuAl(100)", "about": "Part of a network of reactions for the thermal atomic layer deposition of RuAl on itself. The slab was cut from the crystal at rev-vdW-DF2's lattice (a = 2.993 Å), and is 8.8 Å thick, with its lowest 57% of atoms held and Al outermost. In rev-vdW-DF2 it had the lowest surface energy of 8 endings of 5 low-index faces that aren't polar, each in its smallest cell, at chemical potentials midway between those of the film's equilibria with its two neighbouring solids. In rev-vdW-DF2's tests of this slab with Cl, CO and an adatom, a finer k-mesh than the energies' moved an energy of adsorption by up to 0.02 eV (0.9%), a wider cell (where the site was the same) by 0.02 eV (0.9%), and more held layers by 0.02 eV (1.2%), where the percentages are of those energies' mean size.", "method": "Plane-wave PAW DFT in our DFT code. rev-vdW-DF2 made the structures and vibrations, from starts that learned potentials proposed, and r²SCAN+rVV10, optB88-vdW and RPBE are single points on those structures. optB88-vdW is close kin to rev-vdW-DF2, so their agreement shows little. RPBE has no dispersion, so it binds large fragments too weakly, to the slab and to each other. A star marks what is adsorbed. Energies are electronic, with no zero-point energy unless they say so. PET-MAD ran with D3 dispersion. The slab is Al48Ru36, with its lowest 48 atoms held, in a cell of 1.07 nm² by 27.5 Å, with a dipole correction. Its k-mesh is 2×2 shifted for structures and 3×3 for energies, which are extrapolated from a Gaussian smearing of 0.2 eV. Each energy had a search for lower electronic states. rev-vdW-DF2's also tested for a magnet, and the other methods have spin only where it found one. In a bond or a structure the slab's atoms are marked (s) and the layer's (l), and z is from the slab's highest atom under the layer alone. Atoms count as bonded within 1.22 times the sum of their covalent radii plus 0.1 Å, and hollows of different stacking aren't told apart. Wavenumbers are with the slab held still, so by the reduced mass the stretch of a bond to one of its atoms is too low, by up to about half where that atom is much the lighter. The layer is held still too, so the stretch of a heavy atom's bond to one of its light atoms can be several times too low. The layer's copies are spectators, and whatever the equation names is added to them. Every structure has that same count, which stay whole on the slab but are arranged anew, and its energy is taken against the layer alone, as its own search arranged it, which needn't be the lowest way. What is added can squeeze the spectators into the rest of a small cell, which can cost more than on a wide face at this coverage. Only a metal atom that is added, bare or in a complex, may bond to spectators, and not if one of its ligands is their like. Any other bond to one counts as another species, and so as another step. Whether such a layer would form, or last at a process's temperature, isn't tested here. Each reactant and product is at its lowest found, in a cell of its own with the whole layer. But AlH(CH3)2* was sought by landing the free molecule, so a lower form may lie behind a barrier. A path may pass through such a form, and the values still count from the given one.", "the_layer_alone_in_rev-vdW-DF2": {"copies_by_their_bonds": {"Cl to 1 Al": 3, "Cl to 2 Al": 3}}, "search": "The learned potential PET-MAD began 18 scans and 40 guesses with the bonds half made, tried tops in 80 further arrangements of the spectators, and refined the lowest. DFT tried 2 of its lowest paths, and a lower one may exist. Moves between sites, of the spectators too, are taken to be faster than the step.", "known_errors": ["Against 15 barriers of small molecules on Ru, Rh, Ir and NiAl, derived from measurements (three are those of functionals that match molecular beams, one of them RPBE), the mean absolute error was 0.41 eV (46% of the mean size) in rev-vdW-DF2, 0.50 (55%) in r²SCAN+rVV10, 0.35 (39%) in optB88-vdW and 0.16 (18%) in RPBE. On average rev-vdW-DF2 put the 7 from the gas 0.56 eV (77%) too low, the 5 splittings on the surface 0.29 eV (31%) too low and the 3 recombinations 0.28 eV (22%) too high. In rev-vdW-DF2, 29 differences between them of over 0.2 eV (0.87 on average) were 58% off, and 86% had the right sign. So rev-vdW-DF2 missed our pass mark (0.2 eV and 25%, with differences under 50% off and 85% right in sign). RPBE met it. Trends between faces are barely tested. No measured case had a halogen, a precursor or a large ligand, or was on Mo or a silicide.", "In all 26 whole reactions that were checked against tabulated enthalpies (of metal halides, carbonyls and RuO₄), all four methods put the way from the gaseous precursor to the film too far uphill, by a mean 1.6 to 1.9 eV a molecule (47% to 57% of the mean size). Their spread doesn't show this error, and how it's shared among the steps is unknown.", "That check is of clean faces. Among spectators only two values were checked, water's binding among O on Ru and CO's barrier to burning among O on Rh (with 0.44 of a layer, against the measured 0.5), and the mean absolute error was 0.18 eV (20% of the mean size) in rev-vdW-DF2, 0.33 (37%) in r²SCAN+rVV10, 0.18 (21%) in optB88-vdW and 0.27 (30%) in RPBE. These are too few for a pass.", "A lower arrangement may exist. A fragment that is no step's reactant has seldom had such a start.", "Of 161 random states and tops on covered faces, a search twice as long from another seed found one lower by over 0.1 eV for 29 (18%), by 1.12 eV at most, and only a higher one for 25. It found one for 1 of the 2 that had none.", "In 14 random cases with no spin in the narrower cells, VASP's r²SCAN+rVV10 gave the saddles' heights over their two ends within 0.008 eV of this program's on average (1.0% of their mean size), and 0.04 eV at worst."], "outcome": "In DFT a rough band between a minimum of the reactants and one of the products showed no saddle above both, so the top is the highest minimum on it.", "top_above_the_reactants_eV": {"covered": {"rev-vdW-DF2": 0.81, "r²SCAN+rVV10": 0.96, "optB88-vdW": 0.75, "RPBE": 0.75, "range": "0.21 eV, 26% of their mean size (0.21 eV without RPBE)"}, "clean": {"rev-vdW-DF2": 0.67, "r²SCAN+rVV10": 0.81, "optB88-vdW": 0.65, "RPBE": 0.69}}, "top_above_the_free_molecule_eV": {"covered": {"rev-vdW-DF2": -1.52, "r²SCAN+rVV10": -1.8, "optB88-vdW": -1.53, "RPBE": -0.27, "range": "1.53 eV, 120% of their mean size (0.28 eV without RPBE)", "signs": "agree"}, "clean": {"rev-vdW-DF2": -1.32, "r²SCAN+rVV10": -1.43, "optB88-vdW": -1.32, "RPBE": -0.59}}, "top_above_the_products_eV": {"covered": {"rev-vdW-DF2": 0.71, "r²SCAN+rVV10": 0.71, "optB88-vdW": 0.74, "RPBE": 0.83, "range": "0.12 eV, 16% of their mean size (0.03 eV without RPBE)"}, "clean": {"rev-vdW-DF2": 0.17, "r²SCAN+rVV10": 0.09, "optB88-vdW": 0.21, "RPBE": 0.34}}, "reaction_energy_eV": {"covered": {"rev-vdW-DF2": 0.1, "r²SCAN+rVV10": 0.25, "optB88-vdW": 0.01, "RPBE": -0.08, "range": "0.33 eV, 300% of their mean size (0.24 eV without RPBE)", "signs": "differ, but only by RPBE's"}, "clean": {"rev-vdW-DF2": 0.5, "r²SCAN+rVV10": 0.72, "optB88-vdW": 0.45, "RPBE": 0.34}}, "rise_of_the_top_from_the_clean_face_eV": {"rev-vdW-DF2": -0.2, "r²SCAN+rVV10": -0.37, "optB88-vdW": -0.21, "RPBE": 0.33, "range": "0.70 eV, 252% of their mean size (0.17 eV without RPBE)", "signs": "differ, but only by RPBE's"}, "entrance": "PET-MAD pressed the molecule through the layer onto the slab and lifted it off in several ways, and DFT relaxed only the highest point of the lowest one or two, with the height of its centre held and springs that keep its bonds from stretching far, which can raise it. A point whose layer then moved by over 0.8 Å is passed over, so the easiest way in may be lower. It lay 3.5 Å from the slab, and at -0.53 eV against the free molecule in rev-vdW-DF2. So no clear barrier over the gas was seen, but the potential may hide one further in.", "rates": {"about": "By transition-state theory, at kT/h over the highest in free energy of the top and the two sides, with no tunnelling, diffusion or count of equivalent paths. Where two fragments meet, a constant is per site, and is to be multiplied by both coverages. The adsorbate's atoms vibrate harmonically on a rigid slab, with imaginary modes and those under 50 cm⁻¹ raised to that, which understates the entropy of what is loosely bound. They leave out the layer's own vibrations and the entropy of its arrangements.", "°C": [200, 300, 400], "forward": {"rev-vdW-DF2_zero_point_change_to_the_top_eV": -0.03, "rev-vdW-DF2_prefactor_over_the_top_at_300_°C_per_s": "5.7e+13", "log10_rate_constant_per_s": {"rev-vdW-DF2": [5.4, 6.9, 8.0], "r²SCAN+rVV10": [3.7, 5.6, 6.9], "optB88-vdW": [6.0, 7.5, 8.5], "RPBE": [6.0, 7.5, 8.5], "range": [2.3, 1.9, 1.6], "range_without_RPBE": [2.3, 1.9, 1.6]}}, "backward": {"rev-vdW-DF2_zero_point_change_to_the_top_eV": -0.01, "rev-vdW-DF2_prefactor_over_the_top_at_300_°C_per_s": "5.3e+12", "log10_rate_constant_per_s": {"rev-vdW-DF2": [5.3, 6.6, 7.6], "r²SCAN+rVV10": [5.2, 6.6, 7.5], "optB88-vdW": [4.9, 6.4, 7.4], "RPBE": [3.9, 5.5, 6.7], "range": [1.4, 1.1, 0.9], "range_without_RPBE": [0.4, 0.2, 0.2]}}, "from_the_gas": {"about": "Of an ideal gas that is trapped at every collision, and then either leaves or takes this step, on 15 sites a nm². It assumes a free way to where the path begins, which may be a ready hole in the layer, so the real chance may be orders of magnitude lower.", "collisions_per_site_and_s_at_10_Pa": [11000.0, 9600.0, 8900.0], "log10_chance_per_collision_if_the_way_in_is_free": {"rev-vdW-DF2": [0.0, 0.0, 0.0], "r²SCAN+rVV10": [0.0, 0.0, 0.0], "optB88-vdW": [0.0, 0.0, 0.0], "RPBE": [-4.1, -4.4, -4.5], "range": [4.1, 4.4, 4.5], "range_without_RPBE": [0.0, 0.0, 0.0]}}}, "in_rev-vdW-DF2": {"apart": {"AlH(CH3)2*": "Al to 4 Al and 1 Ru; C to 1 Al (×2); H to 1 Al; Al to a spectator's Cl", "AlH(CH3)*": "Al to 4 Al and 1 Ru; H to 1 Al; Al to a spectator's Cl", "CH3*": "C to 1 Al"}, "along_the_path": {"before": {"eV_against_the_top_on_the_structures_mesh": -0.36, "parting_Al1–C6_Å": 2.1, "bonded": "Al to 4 Al and 1 Ru; C to 1 Al (×2); H to 1 Al; Al to a spectator's Cl"}, "top": {"eV_against_the_top_on_the_structures_mesh": 0.0, "parting_Al1–C6_Å": 3.31, "bonded": "Al to 4 Al and 1 Ru; C to 2 Al; H to 1 Al (×2); Al to a spectator's Cl"}, "after": {"eV_against_the_top_on_the_structures_mesh": 0.0, "parting_Al1–C6_Å": 3.31, "bonded": "Al to 4 Al and 1 Ru; C to 2 Al; H to 1 Al (×2); Al to a spectator's Cl"}}, "at_the_top": {"bonds_to_the_slab_Å": {"Al1–Al(s)": [2.65, 2.79, 2.89, 3.01], "Al1–Ru(s)": [2.67], "C6–Al(s)": [2.14, 2.4], "H8–Al(s)": [2.03], "H10–Al(s)": [1.77]}, "own_bonds_Å": {"Al1–C2": 1.96, "Al1–H10": 1.77}, "bader_charge_e": -0.18, "bader_charges_e": {"Al1": 2.06, "C2": -0.74, "C6": -0.76}, "work_function_eV": {"the_layer_alone": 5.76, "with_it": 5.37}, "wavenumbers_cm-1": "97 120 127 200 207 210 217 254 289 386 574 615 622 636 675 696 1187 1223 1236 1280 1330 1388 1398 1408 2679 2928 2943 3002 3014 3026", "to_the_nearest_spectators_Å": ["Al1–Cl(l) 2.30", "H7–Cl(l) 2.58", "H4–Cl(l) 3.21"], "structure_Å": "Al1 0.00 0.00 1.56; C2 1.09 -0.79 2.98; H3 1.14 -0.10 3.84; H4 2.12 -1.07 2.71; H5 0.58 -1.70 3.32; C6 2.92 1.56 1.69; H7 3.42 0.82 2.34; H8 3.66 2.41 1.75; H9 2.04 1.98 2.20; H10 -0.28 1.74 1.66; Ru(s) 0.11 -0.13 -1.11; Al(s) -2.14 -0.63 -0.13; Al(s) 0.51 -2.36 -0.23; Al(s) 2.36 0.45 -0.05; Al(s) -0.35 2.06 -0.07; Al(s) 3.77 2.68 -0.25; Cl(l) -2.12 -0.64 2.18; Cl(l) 5.02 -1.19 2.11; Cl(l) 2.72 -4.15 2.10"}}, "notes_on_the_results": {"doubts": ["Another path has a saddle in rev-vdW-DF2, at +0.11 eV from this top."]}, "run_times": ["a search for a fragment's layers with the learned potential PET-MAD (104 atoms): 2,814 s on 16 vCPUs (AMD EPYC).", "anneals by molecular dynamics, and relaxations with a learned potential, and not DFT (90 atoms): 114 s on one shared H100.", "relaxations with a learned potential, and not DFT (90 atoms): 2 s on one shared H100.", "rev-vdW-DF2 relaxation of a slab in our DFT code, 5 runs (90 atoms): 54 to 66 s each on 16 vCPUs (AMD EPYC).", "rev-vdW-DF2 single point on a slab in our DFT code, with a search for lower electronic states, 4 runs (90 to 100 atoms): 28 to 356 s each on 16 vCPUs (AMD EPYC, Intel Xeon).", "a search for a fragment's poses with the learned potential PET-MAD (94 atoms): 849 s on 16 vCPUs (AMD EPYC).", "a search for a step's saddles with the learned potential PET-MAD, 2 runs (94 to 100 atoms): 2,547 to 2,690 s each on 16 vCPUs (AMD EPYC, Intel Xeon).", "a search for a fragment's poses among spectators with the learned potential PET-MAD (100 atoms): 678 s on 16 vCPUs (Intel Xeon).", "rev-vdW-DF2 search for a saddle and its ends in our DFT code, with the learned potential PET-MAD choosing the steps (100 atoms): 1,908 s on 16 vCPUs (Intel Xeon).", "r²SCAN+rVV10 single point on a slab in our DFT code, with a search for lower electronic states, 2 runs (90 to 100 atoms): 253 to 425 s each on 16 vCPUs (Intel Xeon).", "optB88-vdW single point on a slab in our DFT code, with a search for lower electronic states, 2 runs (90 to 100 atoms): 44 to 83 s each on 16 vCPUs (AMD EPYC, Intel Xeon).", "RPBE single point on a slab in our DFT code, with a search for lower electronic states, 2 runs (90 to 100 atoms): 25 to 42 s each on 16 vCPUs (AMD EPYC).", "rev-vdW-DF2 force constants of an adsorbate by finite differences in our DFT code, 2 runs (100 atoms): 505 to 563 s each on 16 vCPUs (AMD EPYC, Intel Xeon)."]}